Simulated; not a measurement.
{"step": "CH3CH2CH2C* → CH3CH2CHC* + H*", "face": "C49-TiSi₂(021)", "about": "Part of a network of reactions for the thermal atomic layer deposition of TiSi2 on itself. The slab was cut from the crystal at rev-vdW-DF2's lattice (a = 3.537, b = 13.585, c = 3.572 Å), and is 8.6 Å thick, with its lowest 56% of atoms held and Si outermost. In rev-vdW-DF2 it had the lowest surface energy, by only 0.1%, of 34 endings of 9 low-index faces that aren't polar, each in its smallest cell, at chemical potentials midway between those of the film's equilibria with its two neighbouring solids. In rev-vdW-DF2's tests of this slab with Cl, CO and an adatom, a finer k-mesh than the energies' moved an energy of adsorption by up to 0.010 eV (0.7%), a wider cell (where the site was the same) by 0.01 eV (0.8%), and more held layers by 0.04 eV (3.3%), where the percentages are of those energies' mean size. By rev-vdW-DF2's static energies this ending would take up more Si even at the film's Si-poor limit, so a lone fragment here binds to a face that would probably be partly covered. The solid TiSi2 of a cycle's reactions is the usual form, against which this one's static energy is -0.015 eV an atom in rev-vdW-DF2. The film is taken to be this form of the crystal, though it may grow in another, or be amorphous.", "method": "Plane-wave PAW DFT in our DFT code. rev-vdW-DF2 made the structures and vibrations, from starts that learned potentials proposed, and r²SCAN+rVV10, optB88-vdW and RPBE are single points on those structures. optB88-vdW is close kin to rev-vdW-DF2, so their agreement shows little, and RPBE has no dispersion, so it binds large fragments too weakly. A star marks what is adsorbed. Each fragment is alone in its cell on a clean face, where a film that grows is crowded and rough. Energies are electronic, with no zero-point energy unless they say so. The slab is Ti30Si60, with its lowest 50 atoms held, in a cell of 1.36 nm² by 27.5 Å, with a dipole correction. Its k-mesh is 2×2 shifted for structures and 3×3 for energies, which are extrapolated from a Gaussian smearing of 0.2 eV. Each energy had a search for lower electronic states. rev-vdW-DF2's also tested for a magnet, and the other methods have spin only where it found one. Wavenumbers are with the slab held still, so by the reduced mass the stretch of a bond to one of its atoms is too low, by up to about half where that atom is much the lighter. Reactants and products are each at their lowest found, and apart, from runs that aren't among those timed here. Atoms count as bonded within 1.22 times the sum of their covalent radii plus 0.1 Å, and hollows of different stacking aren't told apart.", "search": "The learned potential PET-MAD began 18 scans and 40 guesses with the bonds half made, and refined the lowest, which it also tried at 24 other places. Another learned potential climbed from 32 copies of the lowest tops. DFT tried 3 of the lowest paths, and a lower one may exist. Moves between sites and conformers are taken to be faster than the step. One calculator jumped between all these structures, which is the likely cause of any warning on its trajectory's energy.", "known_errors": ["Against 15 barriers of small molecules on Ru, Rh, Ir and NiAl, derived from measurements (three are those of functionals that match molecular beams, one of them RPBE), the mean absolute error was 0.41 eV (46% of the mean size) in rev-vdW-DF2, 0.50 (55%) in r²SCAN+rVV10, 0.35 (39%) in optB88-vdW and 0.16 (18%) in RPBE. On average rev-vdW-DF2 put the 7 from the gas 0.56 eV (77%) too low, the 5 splittings on the surface 0.29 eV (31%) too low and the 3 recombinations 0.28 eV (22%) too high. In rev-vdW-DF2, 29 differences between them of over 0.2 eV (0.87 on average) were 58% off, and 86% had the right sign. So rev-vdW-DF2 missed our pass mark (0.2 eV and 25%, with differences under 50% off and 85% right in sign). RPBE met it. Trends between faces are barely tested. No measured case had a halogen, a precursor or a large ligand, or was on Mo or a silicide.", "A random 162 steps were searched again on PET-MAD alone, about three times as hard and from another seed. In rev-vdW-DF2 its top was over 0.1 eV lower (about 14% of a typical barrier) in 24, and that much higher in 11. Only 10 of the lower ones were converged saddles that lead to the products, and those were at most 0.5 eV lower.", "As a test of the program alone, VASP made r²SCAN+rVV10 single points on the same structures for 1099 steps of smaller fragments without spin. Its barriers differed from our DFT code's by a mean 0.004 eV (0.6% of their mean size), and by at most 0.03."], "outcome": "The top is a saddle that was converged on DFT's forces, with a negative curvature along its mode. DFT relaxations from its two sides gave the structures before and after it. Those could stop at 0.05 eV/Å, so either may be a shelf and no true minimum.", "top_above_the_reactants_eV": {"rev-vdW-DF2": 0.98, "r²SCAN+rVV10": 1.12, "optB88-vdW": 1.03, "RPBE": 1.26, "range": "0.28 eV, 26% of their mean size (0.14 eV without RPBE)"}, "reaction_energy_eV": {"rev-vdW-DF2": 0.28, "r²SCAN+rVV10": 0.27, "optB88-vdW": 0.3, "RPBE": 0.41, "range": "0.14 eV, 44% of their mean size (0.03 eV without RPBE)", "signs": "agree"}, "rates": {"about": "By transition-state theory, at kT/h over the highest in free energy of the top and the two sides, with no tunnelling, diffusion or count of equivalent paths. Where two fragments meet, a constant is per site, and is to be multiplied by both coverages. The adsorbate's atoms vibrate harmonically on a rigid slab, with imaginary modes and those under 50 cm⁻¹ raised to that, which understates the entropy of what is loosely bound.", "°C": [200, 300, 400], "forward": {"rev-vdW-DF2_zero_point_change_to_the_top_eV": -0.16, "rev-vdW-DF2_prefactor_over_the_top_at_300_°C_per_s": "1.4e+12", "log10_rate_constant_per_s": {"rev-vdW-DF2": [3.3, 4.9, 6.0], "r²SCAN+rVV10": [1.8, 3.7, 5.0], "optB88-vdW": [2.8, 4.5, 5.7], "RPBE": [0.3, 2.4, 3.9], "range": [3.0, 2.5, 2.1], "range_without_RPBE": [1.5, 1.2, 1.0]}}, "backward": {"rev-vdW-DF2_zero_point_change_to_the_top_eV": -0.01, "rev-vdW-DF2_prefactor_over_the_top_at_300_°C_per_s": "4.2e+12", "log10_rate_constant_per_s": {"rev-vdW-DF2": [5.2, 6.5, 7.4], "r²SCAN+rVV10": [3.7, 5.2, 6.4], "optB88-vdW": [4.9, 6.3, 7.3], "RPBE": [3.6, 5.2, 6.3], "range": [1.6, 1.3, 1.1], "range_without_RPBE": [1.5, 1.3, 1.0]}}}, "in_rev-vdW-DF2": {"apart": {"CH3CH2CH2C*": "C to 2 Si and 2 Ti", "CH3CH2CHC*": "C to 2 Si and 2 Ti; C to 1 Si", "H*": "H to 1 Si"}, "along_the_path": {"before": {"eV_against_the_top_on_the_structures_mesh": -0.19, "parting_C2–H4_Å": 1.17, "bonded": "C to 1 Si and 2 Ti; C to 1 Ti; H to 1 Ti"}, "top": {"eV_against_the_top_on_the_structures_mesh": 0.0, "parting_C2–H4_Å": 1.45, "bonded": "C to 1 Si and 2 Ti; C to 1 Ti; H to 1 Si and 1 Ti"}, "after": {"eV_against_the_top_on_the_structures_mesh": -0.28, "parting_C2–H4_Å": 2.33, "bonded": "C to 1 Si and 2 Ti; H to 1 Si"}}, "at_the_top": {"bonds_to_the_slab_Å": {"C1–Si(s)": [1.83], "C1–Ti(s)": [2.16, 2.28], "C2–Ti(s)": [2.59], "H4–Si(s)": [1.86], "H4–Ti(s)": [1.97]}, "own_bonds_Å": {"C1–C2": 1.42, "C2–C5": 1.52, "C5–C8": 1.53}, "bader_charge_e": -1.45, "bader_charges_e": {"C1": -1.27, "C2": -0.07, "C5": 0.06, "C8": 0.02}, "work_function_eV": {"clean": 4.95, "with_it": 4.52}, "d_band_centre_of_the_bonded_atoms_when_clean_eV": 1.01, "largest_move_of_a_slab_atom_Å": 0.32, "wavenumbers_cm-1": "785i 64 86 146 204 241 260 351 435 511 561 733 826 873 1012 1052 1087 1102 1221 1238 1285 1328 1364 1381 1410 1446 1449 2885 2909 2935 2957 2995 3016", "structure_Å": "C1 0.00 0.00 0.49; C2 0.08 -1.09 1.39; H3 -0.90 -1.56 1.61; H4 0.40 -2.27 0.61; C5 1.02 -1.14 2.59; H6 1.96 -0.62 2.34; H7 0.52 -0.56 3.38; C8 1.29 -2.56 3.09; H9 1.85 -3.14 2.34; H10 0.36 -3.10 3.30; H11 1.89 -2.54 4.01; Ti(s) 1.17 -1.34 -0.94; Ti(s) -1.33 0.86 -0.98; Si(s) 1.25 1.29 0.10; Si(s) -0.46 -3.48 -0.50"}}, "run_times": ["a search for a fragment's poses with the learned potential PET-MAD (101 atoms): 483 s on 16 vCPUs (AMD EPYC).", "a search for a step's saddles with the learned potential PET-MAD (101 atoms): 1,561 s on 16 vCPUs (AMD EPYC).", "rev-vdW-DF2 search for a saddle and its ends in our DFT code, with the learned potential PET-MAD choosing the steps (101 atoms): 679 s on 16 vCPUs (AMD EPYC).", "rev-vdW-DF2 relaxation of a slab in our DFT code (90 atoms): 52 s on 16 vCPUs (Intel Xeon).", "rev-vdW-DF2 single point on a slab in our DFT code, with a search for lower electronic states, 3 runs (90 to 101 atoms): 22 to 345 s each on 16 vCPUs (AMD EPYC).", "r²SCAN+rVV10 single point on a slab in our DFT code, with a search for lower electronic states, 2 runs (90 to 101 atoms): 124 to 154 s each on 16 vCPUs (AMD EPYC).", "optB88-vdW single point on a slab in our DFT code, with a search for lower electronic states, 2 runs (90 to 101 atoms): 59 to 68 s each on 16 vCPUs (AMD EPYC, Intel Xeon).", "RPBE single point on a slab in our DFT code, with a search for lower electronic states, 2 runs (90 to 101 atoms): 38 to 47 s each on 16 vCPUs (AMD EPYC).", "searches for saddles and their ends with a learned potential, and not DFT (101 atoms): 15 s on one shared H100.", "rev-vdW-DF2 force constants of an adsorbate by finite differences in our DFT code, 2 runs (101 atoms): 670 to 2,533 s each on 16 vCPUs (AMD EPYC, Intel Xeon)."]}